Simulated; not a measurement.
{"material": "amorphous SiO₂/largely crystalline HfO₂ with an oxide layer of 75% W and 25% Sr", "family": "dipole layers between amorphous silica and largely crystalline hafnia", "design": {"dopant": "W", "codopant": "Sr", "share": 25}, "added_cations_1e14_per_cm2": {"Sr": 1.81, "W": 5.44}, "method": "Learned potentials made this structure. NEP89 quenched the two films, and PET-MAD relaxed them, and then, with every mass set to 25 u, melted the middle of the stack at 5000 K, held it at 3200 K for 4.5 ps, cooled it to 1400 K in 9 ps and then to 100 K, and relaxed it. r²SCAN at 500 eV (PAW, Γ point, dipole correction) then relaxed it for up to 12 steps, towards 0.12 eV/Å. Atoms tagged 0 stayed where the potentials put them, and those tagged 2 moved as one body. The undoped stacks' and crystalline oxides' values were calculated beforehand in the DFT code, with the same PAW files. A threshold shift is the vacuum step of a blank, which is the same stack with a layer of HfO₂, less this stack's.", "check_against_measurements": "This method missed its check: for six elements, differences between mean shifts were 0.32 V off, where 0.25 was allowed and predicting no change gives 0.44. That supports a large change's direction, and not its size. The other quantities are unchecked. Measured with Sr alone, in other stacks: the most negative of five caps of unknown dose (Kirsch et al., Applied Physics Letters, 2008), whose shifts were 0.25 to 0.6 V in size (Sivasubramani et al., VLSI Symposium 2007). No measured shift was compared for W.", "limits": "There is no silicon channel, gate metal or fixed charge, and the layer was put at the interface by hand. The potentials have no explicit long-range electrostatics. PET-MAD's energies favour large dipoles more than r²SCAN's do, so it probably exaggerates differences between layers. The slab's free faces can set its gap. The melt's height is fixed by an assumed volume for each oxide, which the added thickness mostly repeats.", "note": "This is one small glass. Its step scatters from glass to glass by 0.6 to 1.2 V, depending on the layer, so only the mean of many is a prediction. A state's shares are as the DFT code divides it among the atoms, and another division would give other shares.", "zero_of_the_shifts": "The blank only adds HfO₂ to HfO₂, which should shift nothing, yet its vacuum step lies 0.26 ± 0.05 V from that of the stack with no layer, for an unknown cause. So the zero of these shifts is unsure by about that much, and those from the blank were mostly more negative than the measured ones.", "threshold_shift_of_all_cells_V": {"mean": -0.501, "standard_error": 0.077, "cells": 128, "mean_from_the_stack_with_no_layer": -0.236}, "r2SCAN": {"vacuum_step_hafnia_less_silica_eV": -0.519, "slab_gap_eV": 2.543, "highest_filled_state_shares": {"O": 0.95, "Si": 0.0, "Hf": 0.05, "W": 0.0, "Sr": 0.0}, "lowest_empty_state_shares": {"O": 0.4, "Si": 0.0, "Hf": 0.05, "W": 0.55, "Sr": 0.0}, "threshold_shift_V": -1.031, "largest_force_left_eV_per_angstrom": 0.057, "dopants": {"Sr": {"effective_coordination_number": 5.07, "oxygen_bond_angstrom": 2.498, "share_of_its_oxygens_on_Si": 0.44, "share_of_its_oxygens_on_Hf": 0.44}, "W": {"effective_coordination_number": 4.73, "oxygen_bond_angstrom": 1.846, "share_of_its_oxygens_on_Si": 0.0, "share_of_its_oxygens_on_Hf": 0.74}}, "Si_O_Si_bridges": 46, "oxygens_on_one_Si": 4, "O_O_bonds": 0}, "structure_from_the_learned_potentials": {"cell_angstrom": [10.5, 10.5, 30.0], "elements": "O O Si O O O O O O O Si O O O Si Si O O Si Si O O Si Si O O Si O Si Si O Si Si Si Si Si O Si Si O Si O Si O O O O O Si O O O O O O Si O O O O O O O Si O O Si O O O O O Hf O O Hf O O O O O Hf Hf Hf O Hf O O O O Hf O O O Hf O O Hf Hf O O O O O O O Hf O O O Hf Hf Hf O O O O O O O O Hf O O O Hf Hf Hf O Hf O Hf O O Hf O O O O Hf Hf Hf O O O O O O O O W O O O W Sr O O O W W O O O W Sr O O O O O W", "tags": "0101110100101101000010010111110001110000000001010000111101111101111110002112122122111122222122111122112112122111211221212211211212222112112212211111111111111111111111111111", "positions_angstrom": [[8.918, 8.432, 8.228], [3.387, 8.818, 12.029], [9.775, 1.052, 6.994], [7.94, 10.092, 10.027], [9.231, 7.92, 10.867], [5.459, 0.086, 10.9], [4.837, 8.443, 7.826], [10.147, 5.796, 12.364], [6.283, 1.078, 8.442], [0.777, 1.049, 6.407], [7.215, 6.402, 13.576], [5.702, 6.305, 5.398], [0.256, 9.754, 9.95], [5.054, 6.682, 9.867], [7.134, 6.383, 6.27], [2.38, 7.61, 12.599], [3.78, 4.45, 5.143], [2.109, 9.531, 5.282], [1.842, 8.138, 6.124], [5.511, 2.351, 7.796], [0.762, 8.066, 12.626], [2.535, 3.349, 7.096], [4.111, 5.93, 5.793], [7.934, 3.646, 10.223], [6.579, 3.515, 7.573], [2.892, 7.114, 14.033], [0.621, 0.872, 9.713], [4.435, 4.712, 11.464], [9.795, 7.39, 12.301], [9.229, 9.092, 9.721], [4.159, 5.885, 7.417], [8.142, 3.76, 7.296], [2.794, 3.078, 8.666], [1.791, 1.861, 12.223], [2.841, 4.718, 11.171], [9.27, 4.473, 12.742], [8.94, 2.442, 6.695], [2.239, 0.499, 5.98], [9.228, 8.556, 6.637], [8.087, 7.658, 5.868], [5.133, 6.892, 8.26], [8.111, 5.044, 6.27], [3.501, 2.99, 5.832], [4.367, 2.756, 8.865], [4.866, 2.257, 6.322], [0.558, 1.517, 11.197], [2.849, 6.98, 5.475], [6.845, 4.808, 10.498], [3.508, 9.333, 8.155], [3.264, 0.193, 7.261], [6.653, 6.576, 7.812], [2.259, 8.384, 7.692], [8.486, 7.471, 13.354], [2.338, 6.198, 11.652], [2.209, 3.5, 12.105], [3.864, 10.152, 11.161], [0.204, 7.961, 6.18], [2.455, 4.341, 9.637], [7.265, 2.167, 10.434], [8.152, 1.552, 14.653], [3.082, 0.943, 11.776], [1.261, 1.597, 13.698], [8.663, 4.085, 8.806], [6.724, 0.685, 9.984], [3.347, 9.775, 9.674], [9.067, 3.684, 11.362], [5.645, 5.714, 11.053], [1.875, 1.761, 9.089], [10.109, 3.645, 13.805], [9.102, 10.183, 6.385], [2.8, 1.732, 5.049], [9.939, 0.973, 8.614], [10.367, 8.069, 24.524], [5.427, 6.842, 17.704], [5.188, 5.299, 21.263], [6.866, 2.821, 24.526], [8.684, 5.264, 21.338], [1.62, 4.114, 24.898], [3.367, 1.346, 23.137], [6.678, 7.279, 20.275], [10.365, 9.32, 22.94], [3.367, 2.82, 24.524], [6.502, 5.275, 16.863], [10.237, 6.366, 20.474], [10.236, 1.847, 19.424], [10.18, 1.933, 14.936], [8.617, 1.675, 24.951], [3.367, 6.597, 23.139], [6.868, 6.596, 23.138], [8.615, 9.364, 24.898], [8.617, 5.484, 23.426], [3.568, 0.395, 19.592], [10.368, 6.598, 23.134], [1.616, 1.673, 24.948], [1.743, 1.372, 19.456], [2.882, 8.755, 17.776], [4.963, 2.846, 20.652], [10.23, 3.346, 21.024], [3.367, 8.07, 24.525], [5.116, 1.674, 24.95], [1.509, 0.055, 21.187], [1.334, 5.226, 21.226], [10.366, 1.347, 23.138], [8.38, 0.966, 17.292], [8.356, 8.358, 16.569], [5.117, 6.924, 24.95], [6.966, 3.847, 20.797], [6.866, 9.319, 22.942], [10.366, 4.071, 22.944], [9.05, 7.932, 20.949], [7.144, 9.127, 20.902], [10.288, 9.543, 20.657], [6.868, 8.069, 24.525], [9.755, 4.363, 19.328], [8.465, 2.69, 21.415], [5.112, 4.114, 24.899], [8.613, 4.116, 24.9], [2.58, 3.088, 15.69], [6.867, 1.347, 23.138], [5.662, 0.037, 21.199], [8.619, 6.923, 24.951], [5.117, 0.233, 23.425], [4.306, 7.933, 20.111], [1.759, 2.71, 20.992], [3.366, 4.07, 22.94], [3.276, 4.112, 20.784], [5.449, 1.196, 19.602], [1.615, 0.234, 23.423], [6.488, 4.948, 18.995], [5.116, 5.484, 23.426], [5.116, 9.364, 24.899], [8.615, 0.235, 23.425], [6.866, 4.069, 22.942], [3.589, 5.533, 19.395], [2.695, 9.018, 19.794], [1.615, 9.364, 24.896], [6.478, 9.837, 18.855], [1.142, 7.938, 20.571], [3.367, 9.318, 22.941], [10.367, 2.82, 24.526], [8.977, 2.883, 18.18], [1.616, 5.484, 23.426], [1.615, 6.924, 24.95], [5.035, 1.676, 17.391], [0.996, 10.012, 18.842], [8.595, 10.468, 21.31], [6.139, 6.594, 12.34], [10.115, 2.972, 16.59], [4.608, 4.301, 16.833], [2.319, 1.13, 17.39], [5.219, 6.426, 19.541], [7.848, 4.912, 13.395], [7.155, 2.37, 19.272], [9.014, 9.435, 18.892], [1.668, 9.946, 16.739], [1.744, 4.898, 14.267], [10.472, 6.704, 18.48], [2.858, 3.157, 18.746], [6.469, 10.302, 16.149], [9.848, 6.988, 16.843], [3.597, 2.833, 17.095], [2.74, 9.83, 15.379], [0.137, 5.967, 15.686], [5.421, 2.084, 14.725], [6.705, 1.635, 15.748], [4.41, 8.118, 15.724], [0.219, 0.287, 15.965], [8.373, 5.825, 17.071], [6.444, 6.41, 15.023], [0.508, 8.404, 16.56], [7.194, 3.252, 16.637], [7.85, 9.78, 17.605]]}, "structure_after_r2SCAN": {"cell_angstrom": [10.5, 10.5, 30.0], "elements": "O O Si O O O O O O O Si O O O Si Si O O Si Si O O Si Si O O Si O Si Si O Si Si Si Si Si O Si Si O Si O Si O O O O O Si O O O O O O Si O O O O O O O Si O O Si O O O O O Hf O O Hf O O O O O Hf Hf Hf O Hf O O O O Hf O O O Hf O O Hf Hf O O O O O O O Hf O O O Hf Hf Hf O O O O O O O O Hf O O O Hf Hf Hf O Hf O Hf O O Hf O O O O Hf Hf Hf O O O O O O O O W O O O W Sr O O O W W O O O W Sr O O O O O W", "tags": "0101110100101101000010010111110001110000000001010000111101111101111110002112122122111122222122111122112112122111211221212211211212222112112212211111111111111111111111111111", "positions_angstrom": [[8.918, 8.432, 8.228], [3.507, 8.884, 12.003], [9.775, 1.052, 6.994], [8.0, 10.122, 10.007], [9.323, 7.941, 10.792], [5.538, 0.088, 10.881], [4.837, 8.443, 7.826], [10.27, 5.851, 12.171], [6.283, 1.078, 8.442], [0.777, 1.049, 6.407], [7.41, 6.507, 13.458], [5.702, 6.305, 5.398], [0.312, 9.776, 9.913], [5.08, 6.693, 9.862], [7.134, 6.383, 6.27], [2.501, 7.67, 12.535], [3.78, 4.45, 5.143], [2.109, 9.531, 5.282], [1.842, 8.138, 6.124], [5.511, 2.351, 7.796], [0.894, 8.132, 12.54], [2.535, 3.349, 7.096], [4.111, 5.93, 5.793], [7.975, 3.649, 10.23], [6.579, 3.515, 7.573], [3.042, 7.176, 13.951], [0.638, 0.894, 9.708], [4.505, 4.753, 11.46], [9.945, 7.44, 12.201], [9.279, 9.123, 9.687], [4.159, 5.885, 7.417], [8.142, 3.76, 7.296], [2.794, 3.078, 8.666], [1.912, 1.928, 12.151], [2.922, 4.78, 11.11], [9.438, 4.536, 12.652], [8.94, 2.442, 6.695], [2.239, 0.499, 5.98], [9.228, 8.556, 6.637], [8.087, 7.658, 5.868], [5.133, 6.892, 8.26], [8.111, 5.044, 6.27], [3.501, 2.99, 5.832], [4.367, 2.756, 8.865], [4.866, 2.257, 6.322], [0.629, 1.528, 11.198], [2.849, 6.98, 5.475], [6.891, 4.811, 10.487], [3.508, 9.333, 8.155], [3.264, 0.193, 7.261], [6.653, 6.576, 7.812], [2.259, 8.384, 7.692], [8.665, 7.567, 13.252], [2.449, 6.274, 11.57], [2.287, 3.557, 12.016], [3.946, 10.201, 11.121], [0.204, 7.961, 6.18], [2.506, 4.391, 9.587], [7.304, 2.176, 10.424], [8.455, 1.758, 14.377], [3.192, 1.024, 11.675], [1.492, 1.668, 13.653], [8.663, 4.085, 8.806], [6.779, 0.701, 9.968], [3.381, 9.801, 9.661], [9.135, 3.678, 11.331], [5.718, 5.742, 11.036], [1.878, 1.777, 9.073], [10.357, 3.748, 13.67], [9.102, 10.183, 6.385], [2.8, 1.732, 5.049], [9.939, 0.973, 8.614], [10.842, 8.402, 24.256], [5.837, 7.15, 17.511], [5.646, 5.626, 21.014], [7.341, 3.154, 24.259], [9.174, 5.588, 21.068], [2.094, 4.448, 24.63], [3.841, 1.679, 22.869], [7.159, 7.587, 20.002], [10.84, 9.654, 22.673], [3.842, 3.153, 24.257], [6.905, 5.529, 16.706], [10.71, 6.677, 20.173], [10.693, 2.141, 19.189], [10.435, 2.058, 14.855], [9.092, 2.009, 24.683], [3.841, 6.93, 22.871], [7.343, 6.929, 22.87], [9.09, 9.698, 24.631], [9.092, 5.817, 23.158], [4.034, 0.731, 19.347], [10.842, 6.932, 22.867], [2.09, 2.007, 24.681], [2.208, 1.694, 19.206], [3.354, 9.055, 17.593], [5.43, 3.166, 20.398], [10.699, 3.667, 20.78], [3.842, 8.403, 24.258], [5.591, 2.007, 24.682], [1.991, 0.366, 20.933], [1.803, 5.544, 20.951], [10.841, 1.68, 22.87], [8.795, 1.312, 16.982], [8.812, 8.689, 16.265], [5.592, 7.257, 24.683], [7.426, 4.162, 20.549], [7.341, 9.653, 22.674], [10.841, 4.404, 22.676], [9.517, 8.259, 20.613], [7.604, 9.428, 20.657], [10.746, 9.866, 20.382], [7.343, 8.402, 24.258], [10.207, 4.656, 19.068], [8.936, 3.018, 21.161], [5.587, 4.448, 24.631], [9.088, 4.449, 24.633], [3.096, 3.283, 15.396], [7.342, 1.68, 22.871], [6.12, 0.356, 20.948], [9.094, 7.257, 24.683], [5.591, 0.567, 23.158], [4.774, 8.26, 19.96], [2.23, 3.022, 20.746], [3.841, 4.403, 22.673], [3.724, 4.429, 20.523], [5.913, 1.51, 19.371], [2.09, 0.568, 23.155], [6.9, 5.238, 18.778], [5.591, 5.818, 23.158], [5.591, 9.697, 24.631], [9.09, 0.568, 23.158], [7.341, 4.402, 22.675], [4.02, 5.868, 19.154], [3.172, 9.354, 19.629], [2.09, 9.698, 24.629], [6.98, 10.155, 18.622], [1.599, 8.256, 20.305], [3.842, 9.652, 22.674], [10.842, 3.153, 24.259], [9.438, 3.172, 17.971], [2.091, 5.818, 23.158], [2.09, 7.257, 24.683], [5.514, 1.978, 17.159], [1.483, 10.323, 18.618], [9.051, 10.779, 21.031], [6.285, 6.652, 12.261], [10.587, 3.268, 16.375], [5.0, 4.591, 16.636], [2.791, 1.41, 17.148], [5.654, 6.764, 19.334], [8.045, 5.014, 13.341], [7.622, 2.682, 19.02], [9.521, 9.793, 18.562], [2.125, 10.194, 16.557], [1.942, 4.978, 14.206], [10.946, 6.927, 18.172], [3.269, 3.478, 18.477], [6.88, 10.584, 15.937], [10.223, 7.31, 16.579], [4.038, 3.089, 16.847], [3.148, 10.077, 15.154], [0.309, 6.312, 15.294], [5.773, 2.351, 14.483], [7.054, 1.927, 15.522], [4.676, 8.216, 15.515], [0.58, 0.486, 15.92], [8.74, 6.189, 16.921], [6.669, 6.617, 14.893], [1.019, 8.624, 16.334], [7.6, 3.561, 16.351], [8.303, 10.109, 17.322]]}, "run_times": ["melt and quench of 2 cells with the learned potential PET-MAD, 64 runs (172 atoms): 2,326 to 5,954 s each on 4 vCPUs (AMD EPYC, Intel Xeon).", "r²SCAN relaxation, 128 runs (172 atoms): 147 to 1,812 s each on 16 vCPUs (AMD EPYC, Intel Xeon).", "HSE06 single point, 4 runs (172 atoms): 486 to 867 s each on 16 vCPUs (AMD EPYC, Intel Xeon)."]}